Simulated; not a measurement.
{"formula": "Fr6NiSi2O8", "space_group": "P-1", "property": "spin–orbit splittings at the band edges", "method": {"name": "r²SCAN with spin–orbit coupling", "program": "dft", "known_error": "In our tests on 11 semiconductors with no atom heavier than tellurium, r²SCAN's split-off energies were typically 5% under the measured ones (in Carrier and Wei, arXiv:cond-mat/0403409), while its gaps are usually too narrow, and its spin splittings have had only one test against measurement (Sakano et al., arXiv:1205.3005)."}, "notes": ["The bands, and so the gap, were made self-consistent with spin–orbit coupling, with no atom moved.", "The crystal has an inversion, which with time reversal keeps every level twofold, so no band's spins are split.", "Coordinates of k are in the reciprocal axes of the conventional cell.", "The remaining notes are on the crystal's structure and ground state.", "Nearly all the compounds of Fr from which the hull is built are copies of like elements' compounds, so a missing competing phase is likelier than usual.", "In a compound of low-spin Fe, Co or Ni without moments, the gap in r²SCAN+U can be too wide as well as too narrow."], "values": {"r²SCAN_gap_without_the_coupling_eV": 1.87, "r²SCAN_gap_with_the_coupling_eV": 1.84, "valence_top_at": "near k = (−0.35, 0.08, 0.25)", "conduction_bottom_at": "near k = (0.23, 0.22, 0)", "valence_spin_splitting_meV": 0, "valence_spin_splitting_coefficient_α_eV_Å": 0, "conduction_spin_splitting_meV": 0, "conduction_spin_splitting_coefficient_α_eV_Å": 0}, "structure": {"cell": {"a": 7.077, "b": 7.177, "c": 8.153, "alpha": 88.02, "beta": 88.52, "gamma": 69.51}, "sites": [["Fr", "2i", 0.2021, 0.203, 0.5098], ["Fr", "2i", 0.2765, 0.2837, 0.0187], ["Fr", "2i", 0.3418, 0.6675, 0.3297], ["Ni", "1a", 0, 0, 0], ["Si", "2i", 0.2187, 0.7675, 0.7803], ["O", "2i", 0.011, 0.9714, 0.7679], ["O", "2i", 0.1818, 0.574, 0.7096], ["O", "2i", 0.2286, 0.7609, 0.9851], ["O", "2i", 0.4147, 0.8012, 0.6943]], "relaxed_in": "r²SCAN+U (U = 2.4 eV on Ni)", "starting_structure": "a guess, made by putting other elements into another crystal's structure, with its cell estimated from like compounds, by learned potentials and a fit to DFT's volumes"}, "ground_state": {"method": "r²SCAN+U", "program": "dft", "energy_above_hull_meV_per_atom": 12, "magnetic_order": "none"}, "notes_on_the_results": {"notes": ["Without the coupling, neither edge is a threefold level that lies clear of the other bands, so no split-off energy is given."]}, "run_times": {"this_property": ["r²SCAN single point (17 atoms, 36 k-points): 59 s on 4 vCPUs (Intel Xeon).", "r²SCAN single point (17 atoms, 120 k-points): 40 s on 16 vCPUs (Intel Xeon).", "r²SCAN single point with band energies, 2 runs (17 atoms, 36 k-points): 34 s (bands at 66 k-points) and 47 s (bands at 106 k-points) on 16 vCPUs (Intel Xeon).", "r²SCAN+SOC single point with band energies (17 atoms, 36 k-points, with a search for the band edges over many further k-points): 32 min on 16 vCPUs (Intel Xeon).", "Together these used 9.0 vCPU-hours."]}}